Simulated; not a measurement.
{"series": "Core levels after a step on amorphous SiO₂ with 4.1 OH per nm²: first TaL₅ binds at O–H and loses L as HL; and in this step the grafted group loses L as HL to another O–H", "what_changes": "the ligand L", "about": "These values are gathered from the members' own records, and the series may have further members that aren't given here. A pair of members is compared in the methods that have both. The methods disagree on it if two put it in opposite orders, each by more than any stated margin, and it's otherwise too close to tell if one is within that margin. Signs are counted likewise. A percentage is null where the mean size is within the margin. Agreement between methods doesn't show that they're right.", "quantities": [{"quantity": "Ta 4f7/2 binding energy from the clean face's vacuum level, in eV", "methods_and_checks": ["Plane-wave PAW DFT in VASP 6.6.1, as the difference of total energies with and without a core hole, corrected on a surface for the hole's periodic images. Each functional takes the same structure, which r²SCAN+rVV10 in our DFT code relaxed, mostly from a learned potential's proposal. Each element's binding energies are tied to one measured line, so the functionals' agreement on their size shows little, and it's their changes between members that test them. The runs have a frozen core, and on our test molecules r²SCAN's 2p shifts of Al, Si, P and S were on average 6 to 7% larger than all-electron PySCF's, by up to 0.6 eV, and some metals' were off by as large a share or more. A small shift whose initial- and final-state parts nearly cancel can be off by a larger one. A member with unlike atoms of an element gives the sort that its note names. Unless the quantity names an element, that atom can be of another element from one member to the next, as the one that binds comes first. Outside metals each face has its own zero, its vacuum level, so a change of binding energy between faces includes that of their potentials, and spectra wouldn't show it as it stands. Members can differ in their site and coverage, and their own records have the known errors."], "members": [{"member": "Cl", "note": "4f7/2 of Ta in Cl3Ta, bonded to 3 Cl, and to 2 O of the surface; its sort is unchecked against measurements", "r²SCAN": 33.24, "HSE06": 33.3, "PBEsol": 32.6}, {"member": "NMe₂", "note": "4f7/2 of Ta in C6H18N3Ta, bonded to 3 N, and to 2 O of the surface; its sort is unchecked against measurements", "r²SCAN": 30.56, "HSE06": 30.53, "PBEsol": 30.03}], "agreement": {"margin": 0.1, "all methods": {"on_each_member's_sign": {"agree": 2, "disagree": 0}, "on_each_pair's_order": {"agree": 1, "disagree": 0}}, "HSE06 against r²SCAN": {"on_each_member's_sign": {"agree": 2, "disagree": 0}, "on_each_pair's_order": {"agree": 1, "disagree": 0}, "mean_difference": 0.015, "mean_absolute_difference_as_percent_of_the_mean_size": 0.1, "mean_absolute_difference_in_changes_between_members_as_percent_of_their_mean_size": 3.4}, "PBEsol against r²SCAN": {"on_each_member's_sign": {"agree": 2, "disagree": 0}, "on_each_pair's_order": {"agree": 1, "disagree": 0}, "mean_difference": -0.585, "mean_absolute_difference_as_percent_of_the_mean_size": 1.8, "mean_absolute_difference_in_changes_between_members_as_percent_of_their_mean_size": 4.1}}}, {"quantity": "shift from the substrate's own line, of a surface atom that the species has changed, in eV", "methods_and_checks": ["Plane-wave PAW DFT in VASP 6.6.1, as the difference of total energies with and without a core hole, corrected on a surface for the hole's periodic images. Each functional takes the same structure, which r²SCAN+rVV10 in our DFT code relaxed, mostly from a learned potential's proposal. Each element's binding energies are tied to one measured line, so the functionals' agreement on their size shows little, and it's their changes between members that test them. The runs have a frozen core, and on our test molecules r²SCAN's 2p shifts of Al, Si, P and S were on average 6 to 7% larger than all-electron PySCF's, by up to 0.6 eV, and some metals' were off by as large a share or more. A small shift whose initial- and final-state parts nearly cancel can be off by a larger one. A member with unlike atoms of an element gives the sort that its note names. Unless the quantity names an element, that atom can be of another element from one member to the next, as the one that binds comes first. Outside metals each face has its own zero, its vacuum level, so a change of binding energy between faces includes that of their potentials, and spectra wouldn't show it as it stands. Members can differ in their site and coverage, and their own records have the known errors."], "members": [{"member": "Cl", "note": "1s of surface O bonded to Si, and to Ta of the species; its sort is unchecked against measurements", "r²SCAN": -0.58, "HSE06": -0.53, "PBEsol": -0.51}, {"member": "NMe₂", "note": "1s of surface O bonded to Si, and to Ta of the species; its sort is unchecked against measurements", "r²SCAN": -1.82, "HSE06": -1.77, "PBEsol": -1.71}], "agreement": {"margin": 0.1, "all methods": {"on_each_member's_sign": {"agree": 2, "disagree": 0}, "on_each_pair's_order": {"agree": 1, "disagree": 0}}, "HSE06 against r²SCAN": {"on_each_member's_sign": {"agree": 2, "disagree": 0}, "on_each_pair's_order": {"agree": 1, "disagree": 0}, "mean_difference": 0.05, "mean_absolute_difference_as_percent_of_the_mean_size": 4.2, "mean_absolute_difference_in_changes_between_members_as_percent_of_their_mean_size": 0.0}, "PBEsol against r²SCAN": {"on_each_member's_sign": {"agree": 2, "disagree": 0}, "on_each_pair's_order": {"agree": 1, "disagree": 0}, "mean_difference": 0.09, "mean_absolute_difference_as_percent_of_the_mean_size": 7.5, "mean_absolute_difference_in_changes_between_members_as_percent_of_their_mean_size": 3.2}}}]}